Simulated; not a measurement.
{"formula": "K2CeMgSe4", "space_group": "P2/m", "property": "effective masses", "method": {"name": "r²SCAN+rVV10 without spin–orbit coupling or phonons, as the bare bands' conductivity masses, averaged over each edge's carriers at 300 K", "program": "The DFT code and BoltzTraP2 26.3.1"}, "notes": ["A carrier's mass is the harmonic mean over directions.", "The distance to the next band is the least at one k-point, among the states within 0.1 eV of the edge.", "A density-of-states mass gives the effective density of states at 300 K, and can lie under the conductivity mass where a band isn't parabolic.", "Values are capped at 50 mₑ. A heavier mass is only rough, and the interpolation's noise can make it far too light.", "Coordinates of k are in the reciprocal axes of the conventional cell.", "The remaining notes are on the crystal's structure and ground state.", "r²SCAN leaves the 4f electron of trivalent Ce at the Fermi level, which can make an insulator a metal. A partly filled 4f shell has several states in r²SCAN, and a calculation can end in one that is up to 0.1 eV per atom above the lowest."], "caution": "Some of these results are doubtful; see the notes after them.", "values": {"electron_mass_mₑ": 43, "electron_masses_by_direction_mₑ": {"along b": 15, "at 6° from [101]": "over 50", "along [10−1]": "over 50"}, "electron_density_of_states_mass_mₑ": 36, "effective_density_of_conduction_states_at_300_K_per_cm3": 5.4e+21, "conduction_bottom_at": "zone-boundary point k = (0, 0, 0.5)", "distance_to_the_next_conduction_band_eV": 0.0, "hole_mass_mₑ": 2.3, "hole_masses_by_direction_mₑ": {"at 7° from a": 1.2, "along b": 3.9, "at 7° from the normal to the ab plane": 4.9}, "hole_density_of_states_mass_mₑ": 3.6, "effective_density_of_valence_states_at_300_K_per_cm3": 1.7e+20, "valence_top_at": "Γ", "distance_to_the_next_valence_band_eV": 0.09}, "structure": {"cell": {"a": 7.049, "b": 4.2, "c": 7.919, "beta": 107.94}, "sites": [["K", "1a", 0, 0, 0], ["K", "1e", 0.5, 0.5, 0], ["Ce", "1f", 0, 0.5, 0.5], ["Mg", "1g", 0.5, 0, 0.5], ["Se", "2m", 0.2399, 0, 0.7073], ["Se", "2n", 0.2704, 0.5, 0.3015]], "relaxed_in": "r²SCAN+rVV10", "starting_structure": "a calculated one from the Alexandria database"}, "ground_state": {"method": "r²SCAN+rVV10", "program": "dft", "energy_above_hull_meV_per_atom": 22, "magnetic_order": "none"}, "notes_on_the_results": {"notes": ["The conduction band comes within 0.02 eV of its bottom at Γ too.", "Electrons, whose edge lies at the zone-boundary point k = (0, 0, 0.5): 14.7 mₑ along b, 1500 at 6° from [101] and 2500 along [10−1], with a harmonic mean of 43.3. Their band comes within 0.02 eV of that edge at Γ, where the gap counts as direct. Their density-of-states mass, with all bands and valleys, is 35.8 mₑ. At the edge's own wavevector, the next band lies 0.13 eV higher. Among the states within 0.1 eV of the edge, that vertical distance falls to zero.", "HSE06 puts the conduction bottom at zone-boundary point k = (0.5, 0.5, 0), so the electrons' masses may differ from these.", "HSE06 puts the valence top near k = (0, 0.06, 0), so the holes' masses may differ from these.", "The conduction band may be cerium's 4f, which r²SCAN misplaces.", "A check of the slopes at some points suggests that the interpolation makes the electrons about 12% too heavy.", "The remaining notes are on the crystal's structure and ground state.", "At its size, the gap in r²SCAN+rVV10 is typically 20 to 40% too narrow, by our tests, and can be under half the real one.", "Its Ce comes out tetravalent, with no moment, which is doubtful in a compound without N, O, F or Cl: in our tests Ce was trivalent in all 30 such compounds that had a gap and a measured structure, though most of their formulas ask for that. So the real crystal, if it exists, may have moments on Ce, and then a narrower gap or none, whatever the method's usual error."], "on_the_method": {"known_error": "We have no test on bands as narrow as its electrons', whose masses depend strongly on the functional, and whose real carriers often hop as small polarons."}}, "run_times": {"this_property": ["r²SCAN+rVV10 single point with band energies, 5 runs (8 atoms, 48 k-points): from 4 s (bands at 74 k-points) to 15 s (bands at 263 k-points) on 16 vCPUs, summing to 46 s.", "r²SCAN+rVV10 single point with band energies, 2 runs (8 atoms, 48 k-points): 10 s (bands at 1 k-point) and 17 s (bands at 22 k-points) on 4 vCPUs (Intel Xeon).", "BoltzTraP2, band interpolation and Boltzmann transport (8 atoms, 12 bands, 615 irreducible k-points): 33 s on 4 vCPUs (AMD EPYC).", "Together these used 16 vCPU-minutes."]}}